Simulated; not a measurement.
{"formula": "Hf2TaNi", "space_group": "P4/mmm", "property": "optical response and colour of a metal", "method": {"name": "r²SCAN", "program": "dft", "known_error": "In our tests on 21 metals, its reflectance near 633 nm missed the measured one by 4 percentage points in the median, but by 19 to 28 in copper, TiN and AuAl₂, and in an earlier test by 38 in VN."}, "notes": ["The spectrum is that of independent particles, without local fields or spin–orbit coupling. The free electrons' damping isn't calculated, but taken as 0.1 eV. The transitions between bands are smeared by 0.1 eV, and their lifetimes, which would smooth peaks and dips, are left out.", "A reflectance is a flat surface's at normal incidence, and the colour is that of its mirror reflection in daylight. They and ε are means over polarisations. The film is free-standing and has that mean ε, and the sunlight is AM1.5G. The sphere is far smaller than the wavelength, and a value for a range is a mean over photon energy.", "The lowest plasmon is taken as the first energy at which ε₁ rises through zero with an ε₂ under 2, or under 5 if that zero is sharp. The strongest peak of energy loss can lie far higher. Over 8 eV ε₁ often grazes zero, so the plasmon can be many eV wide, and another zero could have counted. Its energy hasn't been tested against measurement."], "values": {"unscreened_plasma_energy_of_free_electrons_eV": 3.75, "least_unscreened_plasma_energy_over_polarisations_eV": 3.02, "polarisation_of_plasmon_and_onset": "across c", "lowest_plasmon_eV": 18.83, "interband_onset_eV": null, "reflectance_percent": {"450 nm": 53, "550 nm": 64, "633 nm": 67, "650 nm": 67}, "permittivity_at_633_nm": {"ε1": -11, "ε2": 28}, "interband_ε2": {"0.5 eV": 70, "0.75 eV": 65, "1 eV": 48, "1.25 eV": 46, "1.5 eV": 41, "2 eV": 27, "3 eV": 12, "5 eV": 11}, "plasmonic_quality_−ε1/ε2_at_633_nm": 0.37, "colour_CIELAB": {"L*": 84, "a*": -1, "b*": 9, "C*": 9}, "sunlight_absorbed_by_an_opaque_piece_percent": 36, "daylight_through_a_10_nm_film_percent": 20, "width_of_hyperbolic_range_eV": 0.0, "absorption_of_a_small_sphere_in_water_um2_per_um3": {"400 to 700 nm": 16, "700 to 1350 nm": 3.3}, "mean_interband_ε2_from_800_to_2500_nm": 53}, "structure": {"cell": {"a": 3.081, "c": 7.547}, "sites": [["Hf", "2g", 0, 0, 0.2792], ["Ta", "1c", 0.5, 0.5, 0], ["Ni", "1d", 0.5, 0.5, 0.5]], "relaxed_in": "r²SCAN", "starting_structure": "a calculated one from the Alexandria database"}, "ground_state": {"method": "r²SCAN", "program": "dft", "energy_above_hull_meV_per_atom": 94, "magnetic_order": "none"}, "notes_on_the_results": {"notes": ["The free electrons' plasma energy is 3.75 eV (4.1 across c and 3.0 along c). The plasmon is given for light polarised across c, where the crystal conducts best. That polarisation's ε₁ first rises through zero at 0.84 eV, but with an ε₂ of 47 that is too damped to count as a plasmon. The lowest zero that is sharp, or has little loss, is the plasmon at 18.83 eV.", "For light polarised across c, the ε₂ of the transitions between bands is already over 1 at 0.3 eV, the lowest energy that is looked at, so no onset is given. A clear window, in which it stays under 1 just above the plasmon, is looked for only where the plasmon lies under 5 eV.", "The absorption of a small sphere of it in water has no strong, clear peak between 0.5 and 5 eV, but rises to 46 μm² per μm³ by 5 eV. The sphere's plasmon needs ε₁ near −3.5 and a small ε₂.", "From 0.85 eV to 1.44 eV, ε₁ is negative for one polarisation and positive for another, and that is the widest of several such stretches. But to count as hyperbolic it has to be larger in size than ε₂ in both, and no such range is 0.05 eV wide. Within that stretch it comes nearest at 1.15 eV, where ε is 9.9 + 45i across c and −12 + 53i along c."]}, "run_times": {"this_property": ["r²SCAN single point with independent-particle optics (4 atoms, 784 k-points, 196-point k-mesh for the optics, 85 bands, k·p interpolation between the k-points): 58 s on 4 vCPUs (Intel Xeon)."]}}